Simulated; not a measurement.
{"material": "P6₃/mmc Dy(10-10) on I4₁md NbP(103)", "family": "joints between two conductors", "design": {"substrate": "NbP", "film": "Dy", "fit": 1}, "method": "One abrupt interface between two stoichiometric slabs in vacuum, at 0 K, with the film strained to the substrate. Indices are on the axes of each space group's standard setting. Each crystal was relaxed beforehand in r²SCAN+rVV10 in VASP. The learned potential PET-MAD ranked its faces and endings, and with D3 chose the arrangement, and but for magnetic metals and some other magnets set the film's thinning and inner displacements and each slab's far face, which DFT holds as they are. r²SCAN+rVV10 in our DFT code (PAW, 480 eV, dipole correction) relaxed up to 6 Å on each side of the interface, and the same atoms of each slab alone, for up to three pairs of endings. The values are those of the pair with the highest work of separation less the cost of its two cuts, which is the potential's less what the bare slabs gain in DFT.", "check_against_measurements": {"summary": "The works were compared with published values for 30 pairs. The 6 pairs of solid elements, whose values rest on estimated surface energies, were 0.27 J/m² off (root mean square), but the 24 of a metal on a carbide, nitride or boride, mostly measured as liquid drops and then raised by 28% (the median by which the solid metals' calculated surface energies exceed their liquids' measured surface tensions), were 1.3 J/m² too high on average, and their differences hardly beat predicting none (1.15 against 1.26 J/m²). The work functions of 41 faces, nearly all of elements, were 0.31 eV off, and 0.11 eV too low on average. Works between other compounds, and the distance, are unchecked. About a fifth of the library was added after this comparison: most of its magnets, ordered alloys and semimetals, every crystal of over 24 atoms, and those with Pr, Nd or a noble gas.", "properties": {"work of separation": {"bar": "missed, with an error in a change of 1.18 J/m², against a bar of 0.45 and 1.44 for predicting no change", "least_change_taken_as_resolved": "1.45 J/m²"}, "contact potential": {"bar": "missed, with an error in a change of 0.41 eV, against a bar of 0.30 and 0.82 for predicting no change", "least_change_taken_as_resolved": "0.45 eV"}}}, "known_limit": "Where our DFT code holds a lanthanide's 4f shell in the core, it uses pslibrary's PAW files with an added f projector. That projector was set by agreement with VASP, so a repeat in VASP isn't wholly independent.", "warnings": ["The 4f electrons of Dy are held in the core, as for a trivalent atom, by pslibrary's PAW files with an added f projector that was set by agreement with VASP.", "Nothing tests how far the two crystals would react in time, or whether this interface could be grown. Other faces, endings or oxygen contents can give very different values."], "substrate": {"formula": "NbP", "space_group": "I4_1md", "lattice_lengths_A": [3.334, 3.334, 11.399], "face": "(103)", "cells_in_the_ending": 1, "outer_planes_before_relaxing": "P, NbP at 0.6 Å, Nb at 1.3 Å, P at 2.5 Å", "on_the_relaxed_bare_face": "each element's outermost atom lies at a depth of 0.0 Å for P and 0.7 Å for Nb", "bare_work_function_eV": 4.99}, "film": {"formula": "Dy", "space_group": "P6_3/mmc", "lattice_lengths_A": [3.62, 3.62, 5.563], "face": "(10-10)", "cells_in_the_ending": 1, "outer_planes_before_relaxing": "Dy, Dy at 1.0 Å", "note": "The lattice lengths are the unstrained crystal's, and the bare levels the strained film's.", "bare_work_function_eV": 3.48}, "fit": "5 cells of Dy(10-10) on 4 of NbP(103), with [1-21-3] along [010], in 101.1 Å² and 120 atoms; the film is strained by +0.6% and −0.2% in the plane and −0.2% along its normal", "values": {"work_of_separation_J_per_m2": 3.2, "shortest_distance_across_A": 2.69, "contact_potential_eV": -1.51}, "standard_errors": {}, "definitions": {"work_of_separation_J_per_m2": "The energy to part the interface into two relaxed slabs, with the film still strained.", "shortest_distance_across_A": "The shortest distance between an atom of the substrate and one of the film.", "contact_potential_eV": "The film's work function less the substrate's, on the bare faces that join."}, "search": ["the learned potential PET-MAD, with D3's dispersion, relaxed 32 placings, and has a work of separation of 3.35 J/m² for this one", "NbP ends, before relaxing and in one cell of its face, in P, NbP at 0.6 Å, Nb at 1.3 Å, P at 2.5 Å", "Dy ends, before relaxing and in one cell of its face, in Dy, Dy at 1.0 Å", "the potential has no spin, and was given Y in place of Dy"], "other_endings": [], "bonding": "shortest distance across 2.69 Å (Dy–P, the film's atom first); contacts within 1.17 times their covalent radii and 0.7 Å of both atoms' shortest: Dy–P 21.8 per nm² at 2.69–3.16 Å, Dy–Nb 9.9 per nm² at 3.03–3.50 Å", "structure": {"cell_A": [[6.669, 0.0, 0.0], [-3.334, 15.165, 0.0], [0.0, 0.0, 35.84]], "symbols": "Nb Nb P P Nb Nb P P Nb Nb P P Nb Nb P P Nb Nb P P Nb Nb P P Nb Nb P P Nb Nb P P Nb Nb P P Nb Nb P P Nb Nb P P Nb Nb P P Nb Nb P P Nb Nb P P Nb Nb P P Nb Nb P P Nb Nb P P Nb Nb P P Nb Nb P P Nb Nb P P Dy Dy Dy Dy Dy Dy Dy Dy Dy Dy Dy Dy Dy Dy Dy Dy Dy Dy Dy Dy Dy Dy Dy Dy Dy Dy Dy Dy Dy Dy Dy Dy Dy Dy Dy Dy Dy Dy Dy Dy", "substrate_atoms": 80, "positions_from_the_learned_potential_A": [[1.67, 2.21, 6.62], [1.67, 5.54, 7.03], [0.0, 0.34, 6.54], [0.0, 3.82, 7.4], [1.67, 0.13, 8.63], [1.67, 3.34, 9.33], [1.67, 5.91, 9.39], [-0.0, 1.52, 9.97], [-0.0, 5.5, 11.23], [1.67, 1.16, 11.86], [1.67, 3.69, 11.86], [1.67, 6.94, 12.51], [-0.0, 3.28, 13.68], [-0.0, 6.55, 14.41], [1.66, 1.48, 14.36], [1.67, 4.74, 14.84], [-0.0, 1.09, 16.22], [0.02, 4.24, 16.59], [0.03, 6.72, 16.98], [1.63, 2.6, 17.54], [0.0, 9.79, 6.62], [0.0, 13.13, 7.03], [-1.67, 7.92, 6.54], [-1.67, 11.4, 7.4], [0.0, 7.71, 8.63], [0.0, 10.93, 9.33], [-0.0, 13.49, 9.39], [-1.67, 9.1, 9.97], [-1.67, 13.08, 11.23], [-0.0, 8.74, 11.86], [0.0, 11.27, 11.86], [-0.0, 14.52, 12.47], [-1.67, 10.86, 13.72], [-1.67, 14.12, 14.34], [-0.0, 9.07, 14.45], [-0.0, 12.32, 14.92], [-1.67, 8.61, 16.37], [-1.67, 11.96, 16.72], [-1.64, 14.48, 16.86], [-0.02, 10.27, 17.56], [5.0, 2.21, 6.62], [5.0, 5.54, 7.03], [3.34, 0.34, 6.54], [3.34, 3.82, 7.4], [5.0, 0.13, 8.63], [5.0, 3.34, 9.33], [5.0, 5.91, 9.39], [3.33, 1.52, 9.97], [3.33, 5.5, 11.23], [5.0, 1.16, 11.86], [5.0, 3.69, 11.86], [5.0, 6.93, 12.51], [3.33, 3.28, 13.67], [3.33, 6.56, 14.43], [5.0, 1.48, 14.36], [4.99, 4.73, 14.86], [3.33, 1.1, 16.21], [3.3, 4.24, 16.58], [3.29, 6.74, 17.07], [5.01, 2.61, 17.48], [3.34, 9.79, 6.62], [3.34, 13.13, 7.03], [1.67, 7.92, 6.54], [1.67, 11.4, 7.4], [3.34, 7.71, 8.63], [3.34, 10.93, 9.33], [3.33, 13.49, 9.39], [1.67, 9.1, 9.97], [1.67, 13.08, 11.23], [3.33, 8.74, 11.86], [3.33, 11.27, 11.86], [3.33, 14.52, 12.47], [1.67, 10.86, 13.73], [1.67, 14.12, 14.34], [3.34, 9.07, 14.45], [3.34, 12.33, 14.91], [1.68, 8.66, 16.37], [1.68, 11.95, 16.69], [1.64, 14.47, 16.86], [3.39, 10.21, 17.6], [5.11, 0.45, 29.3], [3.78, 3.48, 28.2], [6.11, 1.97, 26.22], [2.78, 1.97, 25.15], [5.07, 0.53, 22.81], [1.73, 0.34, 22.03], [-0.06, 2.24, 19.74], [3.33, 1.93, 19.48], [0.45, 3.48, 29.3], [-0.89, 6.51, 28.2], [1.45, 5.0, 26.22], [4.78, 5.01, 25.15], [0.49, 3.47, 22.99], [3.81, 3.65, 22.04], [1.68, 5.13, 19.23], [4.99, 5.24, 18.89], [4.45, 9.55, 29.3], [3.11, 12.58, 28.2], [-1.22, 11.07, 26.22], [2.12, 11.07, 25.15], [4.46, 9.52, 23.01], [1.15, 9.51, 22.25], [-1.62, 10.98, 19.88], [1.71, 11.04, 19.61], [2.45, 6.52, 29.3], [1.11, 9.55, 28.2], [3.45, 8.04, 26.22], [0.12, 8.04, 25.15], [2.44, 6.54, 22.93], [-0.87, 6.48, 22.0], [3.36, 8.13, 19.65], [0.05, 8.16, 19.31], [-0.22, 12.58, 29.3], [1.78, 0.45, 28.2], [0.78, 14.1, 26.22], [-2.55, 14.1, 25.15], [-0.21, 12.55, 22.92], [3.12, 12.63, 22.17], [0.0, 13.87, 19.05], [3.35, 14.05, 18.96]], "relaxed_positions_A": [[1.67, 2.21, 6.62], [1.67, 5.54, 7.03], [0.0, 0.34, 6.54], [0.0, 3.82, 7.4], [1.67, 0.13, 8.63], [1.67, 3.34, 9.33], [1.67, 5.91, 9.39], [-0.0, 1.52, 9.97], [0.0, 5.5, 11.23], [1.67, 1.16, 11.86], [1.67, 3.69, 11.86], [1.67, 6.94, 12.51], [-0.0, 3.28, 13.69], [0.0, 6.56, 14.4], [1.66, 1.49, 14.38], [1.67, 4.74, 14.88], [-0.0, 1.12, 16.25], [0.01, 4.29, 16.64], [0.05, 6.76, 17.02], [1.61, 2.64, 17.57], [0.0, 9.79, 6.62], [0.0, 13.13, 7.03], [-1.67, 7.92, 6.54], [-1.67, 11.4, 7.4], [0.0, 7.71, 8.63], [0.0, 10.93, 9.33], [-0.0, 13.49, 9.39], [-1.67, 9.1, 9.97], [-1.67, 13.08, 11.23], [0.0, 8.74, 11.86], [0.0, 11.27, 11.86], [-0.0, 14.52, 12.48], [-1.67, 10.87, 13.73], [-1.67, 14.13, 14.36], [-0.0, 9.07, 14.46], [-0.0, 12.33, 14.93], [-1.67, 8.63, 16.39], [-1.68, 11.97, 16.75], [-1.64, 14.5, 16.9], [-0.02, 10.27, 17.53], [5.0, 2.21, 6.62], [5.0, 5.54, 7.03], [3.34, 0.34, 6.54], [3.34, 3.82, 7.4], [5.0, 0.13, 8.63], [5.0, 3.34, 9.33], [5.0, 5.91, 9.39], [3.33, 1.52, 9.97], [3.33, 5.5, 11.23], [5.0, 1.16, 11.86], [5.0, 3.69, 11.86], [5.0, 6.94, 12.51], [3.33, 3.28, 13.69], [3.33, 6.56, 14.41], [5.0, 1.48, 14.37], [4.99, 4.75, 14.9], [3.33, 1.12, 16.23], [3.31, 4.27, 16.66], [3.27, 6.77, 17.09], [5.02, 2.62, 17.5], [3.34, 9.79, 6.62], [3.34, 13.13, 7.03], [1.67, 7.92, 6.54], [1.67, 11.4, 7.4], [3.34, 7.71, 8.63], [3.34, 10.93, 9.33], [3.33, 13.49, 9.39], [1.67, 9.1, 9.97], [1.67, 13.08, 11.23], [3.33, 8.74, 11.86], [3.33, 11.27, 11.86], [3.33, 14.52, 12.48], [1.67, 10.87, 13.73], [1.67, 14.13, 14.35], [3.34, 9.07, 14.46], [3.34, 12.34, 14.92], [1.68, 8.69, 16.37], [1.68, 11.98, 16.72], [1.63, 14.49, 16.9], [3.37, 10.22, 17.58], [5.14, 0.45, 29.19], [3.81, 3.48, 28.09], [6.14, 1.97, 26.11], [2.81, 1.97, 25.04], [5.07, 0.47, 22.67], [1.7, 0.42, 22.06], [-0.09, 2.43, 19.79], [3.33, 1.91, 19.5], [0.48, 3.49, 29.19], [-0.86, 6.52, 28.09], [1.48, 5.01, 26.11], [4.81, 5.01, 25.04], [0.48, 3.47, 23.0], [3.83, 3.63, 22.06], [1.68, 5.22, 19.25], [4.99, 5.41, 18.91], [4.48, 9.55, 29.19], [3.14, 12.58, 28.09], [-1.19, 11.07, 26.11], [2.15, 11.07, 25.04], [4.56, 9.5, 22.91], [1.24, 9.46, 22.21], [-1.62, 10.99, 19.8], [1.7, 11.05, 19.6], [2.48, 6.52, 29.19], [1.14, 9.55, 28.09], [3.48, 8.04, 26.11], [0.15, 8.04, 25.04], [2.46, 6.52, 22.81], [-0.86, 6.43, 21.99], [3.35, 8.19, 19.65], [0.06, 8.22, 19.39], [-0.19, 12.59, 29.19], [1.81, 0.45, 28.09], [0.81, 14.11, 26.11], [-2.52, 14.11, 25.04], [-0.16, 12.56, 22.8], [3.22, 12.57, 22.13], [-0.01, 13.88, 19.11], [3.34, 14.21, 19.04]], "largest_force_eV_per_A": 0.062}, "run_times": ["structure search with the learned potential PET-MAD and D3 (120 atoms): 110 s on 16 vCPUs (Intel Xeon).", "r²SCAN+rVV10 relaxation of a slab in our DFT code, 3 runs (40 to 120 atoms): 98 to 791 s each on 16 vCPUs (AMD EPYC).", "r²SCAN+rVV10 single point of a slab in our DFT code, 3 runs (40 to 120 atoms): 50 to 217 s each on 16 vCPUs (AMD EPYC)."]}